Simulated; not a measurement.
{"formula": "Bi3CoO7", "space_group": "Ama2", "property": "electric field gradients and quadrupole couplings", "method": {"name": "r²SCAN+U (U = 2.3 eV on Co)", "program": "dft", "known_error": "In our tests on 74 crystals, none a known magnet or with a U, 83 quadrupole couplings lay typically 10% from the measured ones, but small ones can be far off, and in four salts with nearly degenerate d orbitals Fe's Mössbauer splittings were mostly 1.6 to 3 times too large."}, "notes": ["The gradients are for atoms at rest. Vzz is the tensor's principal value of largest size. A coupling is the size of eQVzz/h, for the isotope's tabulated quadrupole moment Q (Stone, IAEA, INDC(NDS)-0833, 2021, and for Bi arXiv:2503.19488). A site's number counts its element's sites in the structure's order. The gradients are calculated with harder PAW data than usual, which can change the gradients at elements other than Bi by about a tenth.", "Spin–orbit coupling is left out, which can move the gradients at and beside Bi. In our tests it moved some heavy elements' by next to nothing, and Bi's in Bi₂Se₃ by over half.", "The remaining notes are on the crystal's structure and ground state.", "In a compound of low-spin Fe, Co or Ni without moments, the gap in r²SCAN+U can be too wide as well as too narrow."], "caution": "The crystal's structure or ground state is in some doubt; see the notes after the results.", "structure": {"cell": {"a": 7.413, "b": 10.132, "c": 7.723}, "sites": [["Bi", "4a", 0, 0, 0], ["Bi", "4b", 0.25, 0.2004, 0.3363], ["Bi", "4b", 0.25, 0.2466, 0.7947], ["Co", "4a", 0, 0, 0.5805], ["O", "4b", 0.25, 0.067, 0.5838], ["O", "4b", 0.25, 0.1338, 0.0168], ["O", "4b", 0.25, 0.3429, 0.555], ["O", "8c", 0.028, 0.3734, 0.2616], ["O", "8c", 0.0433, 0.3724, 0.8919]], "relaxed_in": "r²SCAN+U (U = 2.3 eV on Co)", "starting_structure": "a calculated one from the Alexandria database"}, "values": {"sites": {"Bi1": {"Vzz_1e21_V_per_m2": -35.2, "asymmetry": 0.78, "Vzz_axis": "along c", "isotope": "209Bi", "quadrupole_coupling_size_MHz": 359, "highest_NQR_line_MHz": 56.8}, "Bi2": {"Vzz_1e21_V_per_m2": 13.0, "asymmetry": 0.43, "Vzz_axis": "at 54° to its shortest bond (to O)", "isotope": "209Bi", "quadrupole_coupling_size_MHz": 132, "highest_NQR_line_MHz": 21.7}, "Bi3": {"Vzz_1e21_V_per_m2": -20.1, "asymmetry": 0.22, "Vzz_axis": "towards a neighbouring O", "isotope": "209Bi", "quadrupole_coupling_size_MHz": 205, "highest_NQR_line_MHz": 34.0}, "Co": {"Vzz_1e21_V_per_m2": 2.59, "asymmetry": 0.56, "isotope": "59Co", "quadrupole_coupling_size_MHz": 26.4, "highest_NQR_line_MHz": 5.46}, "O1": {"Vzz_1e21_V_per_m2": -5.39, "asymmetry": 0.6, "isotope": "17O", "quadrupole_coupling_size_MHz": 3.34, "highest_NQR_line_MHz": 0.943}, "O2": {"Vzz_1e21_V_per_m2": 7.95, "asymmetry": 0.03, "isotope": "17O", "quadrupole_coupling_size_MHz": 4.92, "highest_NQR_line_MHz": 1.48}, "O3": {"Vzz_1e21_V_per_m2": 8.3, "asymmetry": 0.36, "isotope": "17O", "quadrupole_coupling_size_MHz": 5.14, "highest_NQR_line_MHz": 1.5}, "O4": {"Vzz_1e21_V_per_m2": -3.54, "asymmetry": 0.48, "isotope": "17O", "quadrupole_coupling_size_MHz": 2.19, "highest_NQR_line_MHz": 0.63}, "O5": {"Vzz_1e21_V_per_m2": 10.7, "asymmetry": 0.77, "isotope": "17O", "quadrupole_coupling_size_MHz": 6.63, "highest_NQR_line_MHz": 1.82}}}, "ground_state": {"method": "r²SCAN+U", "program": "dft", "energy_above_hull_meV_per_atom": 86, "magnetic_order": "none"}, "notes_on_the_results": {"notes": ["By Löwdin's projections, Bi1's p orbital along the axis of Vzz holds 0.61 electrons, and the two across it 0.52 each on average; Bi2's p orbital along the axis of Vzz holds 0.51 electrons, and the two across it 0.55 each on average; Bi3's p orbital along the axis of Vzz holds 0.56 electrons, and the two across it 0.57 each on average. These counts move charge from anions to cations, so they compare only between sites with like neighbours, and to about 0.03 electron. In our tests an imbalance of under 0.2 electron followed the gradient poorly.", "The remaining notes are on the crystal's structure and ground state.", "The crystal's relaxation moved far from the starting structure.", "The crystal's relaxation began in space group C222_1 with 22 atoms in the primitive cell, and didn't keep that symmetry."]}, "run_times": {"this_property": ["r²SCAN+U single point with electric field gradients (22 atoms, 144 k-points, 800 eV cutoff): 1.8 min on 16 vCPUs (AMD EPYC).", "r²SCAN+U single point (22 atoms, 144 k-points): 63 s on 16 vCPUs (AMD EPYC).", "Together these used 46 vCPU-minutes."]}}